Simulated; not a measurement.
{"material": "amorphous Ta₆₁La₂₅Si₁₄ oxide", "family": "optical oxide films and glasses", "design": {"base": "Ta", "second": "Si", "second_percent": 14, "third": "La", "third_percent": 25, "fourth": null, "fourth_percent": 0}, "nominal_atomic_percent": {"La": 7.86, "O": 68.55, "Si": 4.4, "Ta": 19.18}, "method": "One cell of this glass, which learned potentials quenched from the melt and DFT then relaxed. One cell's values scatter about the glass's. Springs kept the hot anions from pairing. So fast a quench leaves more disorder than a real glass has, and the composition may really crystallise or unmix. VASP then calculated the cells in r²SCAN+rVV10 at one k-point, without spin. A cell counts as relaxed if no force is over 0.15 eV/Å. A learned potential proposes how the ions follow a strain or a field, and directions in which it slides are pinned. That can leave one cell's modulus a fifth too high. The moduli are Voigt's averages, an upper bound. Neighbours are counted within 1.32 times the cation's usual distance to its three nearest anions, and their means are over the cations. The mean bond length averages each kind of bond's median. The formation energy is from the elements' crystals and molecules, whose runs had their own cutoff and k-meshes, with no correction. The electrons' responses are plain r²SCAN's. The spectrum is of independent electrons on a finer mesh, with the empty bands raised by HSE06's shift. Tauc's line is fitted where α is 30,000 to 200,000 per cm, and no gap is given where it ends well below the cells' lowest transitions. The index is at 633 nm, from ε∞ in a finite field, with that spectrum's dispersion.", "check_against_measurements": {"summary": "Against measurements on dense films and bulk glasses of oxides and oxynitrides, this method's mean error, and its root-mean-square error in a change, were: density 1% low and 5% (45 cases); Young's modulus 18% low and 21% (29 cases); index 1% high and 3% (34 cases); dielectric constant κ 3% low and 37% (76 cases); Tauc gap 13% low and 23% (31 cases, and 1 with no value). Over amorphous materials of all sorts, they were 1% high and 2% for 50 bond lengths, and 1% high and 13% for 53 coordination numbers. No formation energy or thermal conductivity was compared.", "properties": {"density": {"bar": "met", "least_change_taken_as_resolved": "12%"}, "Young's modulus": {"bar": "missed, with an error in a change of 21% (23% among films), against a bar of 11% and 64% for predicting no change", "least_change_taken_as_resolved": "26%"}, "refractive index": {"bar": "missed, with an error in a change of 4.1% among films, against a bar of 3.5% and 19% for predicting no change", "least_change_taken_as_resolved": "7%"}, "dielectric constant κ": {"bar": "missed, with an error in a change of 37% (45% among films), against a bar of 15% and 90% for predicting no change", "least_change_taken_as_resolved": "57%"}, "Tauc gap": {"bar": "missed, with an error in a change of 23%, against a bar of 9% and 39% for predicting no change", "least_change_taken_as_resolved": "26%"}, "mean bond length": {"bar": "missed, with an error in a change of 2.7% among films, against a bar of 2% and 22% for predicting no change", "least_change_taken_as_resolved": "4%"}, "mean coordination number": {"bar": "missed, with an error in a change of 13% (15% among films), against a bar of 10% and 69% for predicting no change", "least_change_taken_as_resolved": "17%"}}}, "atoms_in_the_cell": {"La": 8, "O": 67, "Si": 5, "Ta": 18}, "density_g_per_cm3": 6.67, "youngs_modulus_gpa": 84.47, "mean_coordination": 5.903, "mean_bond_length_angstrom": 2.122, "formation_energy_ev_per_atom": -3.23, "static_dielectric_constant": 18.5, "refractive_index": 2.006, "tauc_gap_ev": 4.781, "bulk_modulus_gpa": 60.408, "shear_modulus_gpa": 33.336, "electronic_dielectric_constant": 3.885, "hse06_gap_between_levels_at_gamma_ev": 4.553, "failures": [], "structure_from_the_learned_potential": {"cubic_cell_side_angstrom": 11.257, "positions_angstrom": {"La": [[9.933, 3.488, 3.854], [10.998, 8.921, 2.292], [8.066, 3.964, 11.226], [6.13, 8.107, 5.942], [8.706, 9.788, 8.562], [0.822, 0.062, 10.599], [10.695, 5.91, 8.686], [2.075, 8.64, 7.314]], "O": [[9.124, 7.727, 9.905], [5.335, 1.391, 3.578], [5.37, 1.252, 7.847], [0.334, 4.359, 5.005], [10.542, 3.685, 7.948], [3.491, 3.244, 2.569], [7.063, 5.463, 6.407], [3.441, 3.01, 9.217], [5.738, 7.131, 8.131], [9.089, 10.246, 5.867], [5.344, 11.195, 10.083], [9.175, 2.372, 10.039], [7.793, 10.914, 0.363], [2.485, 5.904, 4.247], [1.157, 9.276, 0.399], [6.24, 3.939, 2.99], [3.343, 7.954, 11.142], [0.508, 7.886, 4.905], [5.215, 5.928, 4.63], [6.609, 6.172, 10.224], [10.383, 1.437, 5.045], [1.021, 6.804, 0.78], [6.445, 9.899, 7.721], [0.806, 1.67, 8.626], [1.489, 1.829, 0.59], [8.455, 5.039, 8.933], [5.364, 9.745, 1.615], [8.314, 7.95, 6.904], [0.434, 10.476, 3.793], [5.691, 4.044, 8.594], [0.959, 2.164, 3.319], [8.155, 5.427, 4.001], [5.62, 7.394, 0.803], [6.6, 8.779, 10.253], [3.708, 7.764, 5.661], [7.843, 2.907, 5.033], [10.893, 8.825, 7.4], [2.9, 0.476, 4.414], [0.394, 4.423, 1.977], [1.26, 7.672, 9.477], [4.011, 7.619, 2.947], [2.862, 2.048, 6.895], [6.853, 1.668, 1.25], [1.56, 6.229, 7.121], [10.278, 6.454, 2.34], [3.999, 5.918, 9.732], [10.405, 11.113, 1.244], [4.099, 8.895, 8.876], [10.271, 6.322, 6.242], [6.607, 0.355, 5.55], [10.226, 0.028, 9.258], [6.631, 7.774, 3.128], [5.205, 9.692, 4.163], [2.514, 4.327, 0.362], [4.117, 10.499, 6.526], [8.744, 1.298, 7.276], [5.383, 3.721, 0.336], [4.427, 1.114, 1.04], [8.493, 0.444, 3.396], [10.301, 5.243, 11.092], [2.689, 11.164, 8.642], [1.164, 0.122, 6.489], [7.927, 6.004, 1.197], [9.229, 8.197, 4.04], [5.193, 3.443, 5.918], [9.32, 2.595, 1.631], [8.664, 8.41, 1.389]], "Si": [[1.901, 0.967, 7.676], [1.729, 7.898, 10.998], [11.113, 5.711, 1.126], [3.84, 6.772, 4.362], [5.328, 8.199, 2.199]], "Ta": [[5.216, 2.558, 2.138], [1.764, 3.089, 1.833], [5.883, 11.233, 0.577], [8.474, 0.677, 5.441], [6.588, 4.328, 4.837], [6.804, 5.529, 8.273], [4.511, 2.784, 7.55], [4.853, 10.579, 8.307], [9.922, 8.175, 5.922], [7.79, 7.572, 11.163], [10.062, 1.995, 8.488], [0.931, 6.04, 5.406], [8.828, 0.778, 1.607], [4.953, 7.564, 10.11], [3.95, 4.237, 10.51], [8.348, 6.926, 2.872], [0.98, 0.693, 4.614], [4.77, 0.019, 4.822]]}}, "structure_relaxed_by_dft": {"cubic_cell_side_angstrom": 11.159, "positions_angstrom": {"La": [[9.831, 3.445, 3.872], [10.906, 8.884, 2.234], [7.918, 3.997, 0.018], [6.095, 8.199, 5.941], [8.591, 9.763, 8.607], [0.91, 0.107, 10.484], [10.507, 5.907, 8.632], [2.11, 8.424, 7.225]], "O": [[8.979, 7.752, 9.941], [5.306, 1.282, 3.541], [5.124, 1.226, 7.324], [0.367, 4.163, 5.066], [10.321, 3.678, 7.889], [3.57, 3.144, 2.548], [6.792, 5.452, 6.29], [3.341, 2.949, 9.087], [5.628, 7.217, 8.124], [9.121, 10.138, 5.87], [5.549, 0.316, 9.715], [8.98, 2.35, 10.001], [8.008, 10.817, 0.144], [2.362, 5.798, 4.119], [1.073, 9.189, 0.293], [6.446, 3.662, 2.805], [3.282, 7.895, 0.041], [0.658, 7.879, 5.156], [5.099, 5.561, 4.183], [6.522, 6.275, 10.178], [10.269, 1.414, 5.09], [0.988, 6.766, 0.877], [6.396, 9.834, 7.687], [0.74, 1.739, 8.571], [1.623, 1.798, 0.626], [8.26, 5.043, 8.872], [5.56, 9.767, 1.6], [8.293, 7.837, 6.947], [0.415, 10.359, 3.806], [5.495, 4.085, 8.459], [0.945, 2.125, 3.3], [8.082, 5.34, 4.035], [5.598, 7.47, 0.914], [6.463, 8.986, 10.33], [3.845, 7.422, 5.578], [7.701, 2.717, 5.029], [10.846, 8.683, 7.548], [2.87, 0.464, 4.434], [0.397, 4.37, 2.009], [1.304, 7.424, 9.417], [3.925, 7.483, 2.839], [2.607, 2.218, 6.705], [6.914, 1.528, 1.123], [1.623, 6.009, 7.094], [10.177, 6.385, 2.412], [3.937, 5.937, 9.692], [10.467, 11.088, 1.222], [4.014, 8.985, 8.994], [10.189, 6.246, 6.137], [6.583, 11.099, 5.345], [10.168, 0.081, 9.196], [6.573, 7.744, 3.288], [4.903, 9.48, 3.834], [2.53, 4.304, 0.376], [4.143, 10.095, 6.383], [8.539, 1.226, 7.256], [5.343, 3.632, 0.277], [4.546, 0.96, 0.879], [8.521, 0.448, 3.33], [10.182, 5.221, 11.037], [2.75, 0.086, 8.493], [1.112, 0.097, 6.482], [7.829, 6.044, 1.27], [9.247, 8.135, 4.082], [5.029, 3.46, 5.732], [9.293, 2.647, 1.629], [8.567, 8.432, 1.536]], "Si": [[1.816, 1.075, 7.58], [1.69, 7.776, 10.928], [10.997, 5.651, 1.184], [3.794, 6.553, 4.187], [5.265, 8.323, 2.386]], "Ta": [[5.228, 2.36, 2.009], [1.82, 3.085, 1.857], [6.081, 11.014, 0.299], [8.358, 0.654, 5.385], [6.477, 4.245, 4.656], [6.642, 5.58, 8.16], [4.316, 2.837, 7.332], [4.784, 10.578, 8.207], [9.912, 8.197, 5.973], [7.644, 7.641, 0.053], [9.871, 1.979, 8.442], [0.901, 5.885, 5.42], [8.857, 0.829, 1.537], [4.859, 7.586, 10.155], [3.922, 4.194, 10.347], [8.282, 6.899, 2.97], [0.923, 0.699, 4.619], [4.674, 11.048, 4.698]]}}, "run_times": ["melt and quench on the learned potential PET-MAD-S 1.6 (with VASP's single points, to correct its pressure), 6 runs (98 to 102 atoms): 7,527 to 11,047 s each on 4 vCPUs (AMD EPYC).", "r²SCAN+rVV10 relaxation in VASP, 6 runs (98 to 102 atoms): 656 to 4,308 s each on 16 vCPUs (AMD EPYC, Intel Xeon).", "r²SCAN response to a field in VASP, 4 runs (98 to 102 atoms): 2,960 to 3,871 s each on 16 vCPUs (AMD EPYC, Intel Xeon).", "r²SCAN+rVV10 force constants in VASP, 4 runs (98 to 102 atoms): 723 to 1,623 s each on 16 vCPUs (AMD EPYC, Intel Xeon).", "r²SCAN+rVV10 elastic constants in VASP, 6 runs (98 to 102 atoms): 1,771 to 2,412 s each on 16 vCPUs (AMD EPYC, Intel Xeon).", "HSE06 levels in VASP, 4 runs (98 to 102 atoms): 397 to 504 s each on 16 vCPUs (AMD EPYC, Intel Xeon).", "r²SCAN optical spectrum in VASP, 4 runs (98 to 102 atoms): 1,257 to 1,743 s each on 16 vCPUs (AMD EPYC, Intel Xeon)."]}